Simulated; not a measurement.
{"formula": "CaPd3As", "space_group": "Imma", "property": "Bader charges", "method": {"name": "r²SCAN, with Bader's analysis of the density", "program": "our DFT code", "known_error": "In our tests on over 100 crystals, our DFT code's and VASP's mean charges of an element differed by 0.01 e in the median, and by about 0.3 e at most, in perchlorates, where our DFT code's match a calculation with all the electrons."}, "notes": ["A Bader charge is not an oxidation state: in a salt it's usually smaller, and in an alloy it also counts how the atoms share the space.", "Our own script averages the atoms' charges, and gives any maximum of the density on a bond between two like atoms of a non-metal or metalloid to those atoms.", "Electrons between the atoms, as in an electride, count as an atom's unless the density has a maximum there."], "structure": {"cell": {"a": 5.463, "b": 8.093, "c": 8.417}, "sites": [["Ca", "4e", 0, 0.25, 0.4947], ["Pd", "4e", 0, 0.25, 0.8384], ["Pd", "8g", 0.25, 0.0411, 0.25], ["As", "4a", 0, 0, 0]], "relaxed_in": "r²SCAN", "starting_structure": "a calculated one from the Alexandria database"}, "values": {"mean_charges_e": {"Ca": 1.43, "Pd": -0.4, "As": -0.23}, "mean_basin_volumes_Å3": {"Ca": 13.3, "Pd": 20.2, "As": 19.1}}, "ground_state": {"method": "r²SCAN", "program": "our DFT code", "energy_above_hull_meV_per_atom": 80, "magnetic_order": "none"}, "run_times": {"this_property": ["Our DFT code, r²SCAN single point with Bader charges (10 atoms, 500 k-points): 50 s on 4 vCPUs (Intel Xeon)."]}}